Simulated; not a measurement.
{"formula": "W3Se4S2", "space_group": "P-6m2", "property": "Bader charges", "method": {"name": "r²SCAN+rVV10, with Bader's analysis of the density", "program": "our DFT code", "known_error": "In our tests on over 100 crystals, our DFT code's and VASP's mean charges of an element differed by 0.01 e in the median, and by about 0.3 e at most, in perchlorates, where our DFT code's match a calculation with all the electrons."}, "notes": ["Sites are numbered by element in the order of the structure's list, and are given only where an element's atoms differ by 0.05 e or more.", "A Bader charge is not an oxidation state: in a salt it's usually smaller, and in an alloy it also counts how the atoms share the space.", "Our own script averages the atoms' charges, and gives any maximum of the density on a bond between two like atoms of a non-metal or metalloid to those atoms.", "The values leave out spin–orbit coupling.", "The remaining notes are on the crystal's structure and ground state.", "With spin–orbit coupling a gap in r²SCAN+rVV10 is usually too narrow, so it needn't be nearer the real one than the gap without."], "caution": "The crystal's structure or ground state is in some doubt; see the notes after the results.", "structure": {"cell": {"a": 3.253, "c": 20.001}, "sites": [["W", "1a", 0, 0, 0], ["W", "2h", "1/3", "2/3", 0.3197], ["Se", "2g", 0, 0, 0.2356], ["Se", "2g", 0, 0, 0.4038], ["S", "2h", "1/3", "2/3", 0.0768]], "relaxed_in": "r²SCAN+rVV10", "starting_structure": "a calculated one from the Alexandria database"}, "values": {"mean_charges_e": {"W": 1.26, "Se": -0.57, "S": -0.75}, "charges_of_unlike_sites_e": {"W1": 1.48, "W2": 1.16}, "mean_basin_volumes_Å3": {"W": 13.7, "Se": 24.7, "S": 21.7}}, "ground_state": {"method": "r²SCAN+rVV10", "program": "our DFT code", "energy_above_hull_meV_per_atom": 21, "magnetic_order": "none"}, "notes_on_the_results": {"notes": ["The remaining notes are on the crystal's structure and ground state.", "At its size, the gap in r²SCAN+rVV10 is typically 20 to 40% too narrow, by our tests, and can be under half the real one."]}, "run_times": {"this_property": ["Our DFT code, r²SCAN+rVV10 single point with Bader charges (9 atoms, 288 k-points): 33 s on 4 vCPUs (AMD EPYC)."]}}